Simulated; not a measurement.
{"formula": "Ag2PuCl6", "space_group": "P2_1/c", "property": "relaxed structure and formation energy", "method": {"name": "r²SCAN+rVV10", "program": "dft", "known_error": "On compounds of Pa to Cm in our tests, with or without rVV10, it missed over 50 measured formation enthalpies by 0.07 to 0.08 eV per atom and 147 volumes by 2.2% on average."}, "notes": ["A learned potential took the relaxation's first steps, and DFT finished it. No distortion of lower symmetry was looked for, except any that an order of spins or orbitals brings, so the crystal may be unstable against one.", "The values with spin–orbit coupling rest on a further run, with no atom moved and the spins started along c. All the others leave it out. With Pa to Cm we haven't tested the coupling's effect on the formation energy against measurement, and it can differ much between functionals and between programs.", "The hull is built from a list of measured and predicted phases of these elements, in the same method. Most of those were relaxed by a learned potential and then loosely by DFT, which in a few left the potential's cell as it was.", "In our tests the cohesive energies of 22 transition metals missed by 0.4 eV per atom on average, and a compound carries its elements' errors in proportion.", "In our tests the cohesive energies of Th to Cm missed by up to 1 eV per atom.", "The density takes Pu's mass number as 244.", "A label such as Cl1 counts that element's sites, in the structure's order.", "The formation energy is relative to fcc Ag, distorted δ-Pu (not its usual form, antiferromagnetic in r²SCAN+rVV10, unlike the real metal) and Cl₂ molecules.", "A partly filled 5f shell has several states in r²SCAN, and a calculation can end in one that is up to 0.1 eV per atom above the lowest, with another gap and another ranking of the magnetic orders.", "The moments on plutonium are the spins alone, without the orbital moment, which opposes the spin and is usually as large or larger. The real moments on plutonium, and their order, may be quite different, or they may vanish.", "Plutonium has no stable isotope, so this crystal is radioactive.", "Its two gaps alone don't show whether spin–orbit coupling has inverted the bands.", "r²SCAN+rVV10 can choose the wrong magnetic order, or give one to a crystal that really has none."], "caution": "Some of these results are doubtful; see the notes after them.", "structure": {"cell": {"a": 6.617, "b": 6.066, "c": 13.145, "beta": 119.07}, "sites": [["Ag", "4e", 0.3277, 0.0024, 0.8318], ["Pu", "2a", 0, 0, 0], ["Cl", "4e", 0.0007, 0.2534, 0.8388], ["Cl", "4e", 0.3227, 0.7458, 1.0017], ["Cl", "4e", 0.3272, 0.2377, 0.1636]], "relaxed_in": "r²SCAN+rVV10", "before_relaxation": {"source": "a calculated one from the Alexandria database", "space_group": "P2_1/c", "cell": {"a": 6.728, "b": 6.858, "c": 13.372, "beta": 118.02}, "sites": [["Ag", "4e", 0.4163, 0.1505, 0.8416], ["Pu", "2a", 0, 0, 0], ["Cl", "4e", 0.0349, 0.163, 0.8327], ["Cl", "4e", 0.2315, 0.701, 0.9943], ["Cl", "4e", 0.3728, 0.1793, 0.1506]]}}, "values": {"formation_energy_eV_per_atom": -1.485, "energy_above_hull_meV_per_atom": 10, "cohesive_energy_eV_per_atom": 3.48, "band_gap_eV": 0.44, "gap_is_direct": false, "least_direct_gap_eV": 0.48, "density_g_per_cm3": 4.84, "volume_Å3_per_atom": 25.62, "magnetic_order": "ferromagnetic", "kind_of_order_is_decided_in_this_method": true, "net_moment_μB_per_formula_unit": 4.0, "formation_energy_with_spin_orbit_eV_per_atom": -1.493, "band_gap_with_spin_orbit_eV": 0.59, "dimensions_of_bonding": 3, "is_polar": false, "nearest_neighbours_Å": {"Pu–Cl": 2.62, "Ag–Cl": 2.68}, "neighbours": {"Ag": "6 Cl at 2.68 to 2.75 Å [AgCl₆ octahedron, angles 85 to 93°]", "Pu": "6 Cl at 2.62 Å [PuCl₆ octahedron]", "Cl1": "1 Pu at 2.62 Å and 2 Ag at 2.68 and 2.70 Å", "Cl2": "1 Pu at 2.62 Å and 2 Ag at 2.74 and 2.75 Å", "Cl3": "1 Pu at 2.62 Å and 2 Ag at 2.68 and 2.71 Å"}, "shortest_distances_of_other_pairs_Å": {"Ag–Pu": 3.78, "Ag–Ag": 3.87}, "lowest_mixture_of_other_formulas": [{"formula": "PuCl4", "space_group": "C2/c", "share_of_atoms": 0.556, "formation_energy_eV_per_atom": -2.151, "structure_is_by_analogy": true}, {"formula": "AgCl", "space_group": "Fm-3m", "share_of_atoms": 0.444, "formation_energy_eV_per_atom": -0.673, "structure_is_from": "the Materials Project"}], "energy_above_that_mixture_meV_per_atom": 10}, "notes_on_the_results": {"notes": ["The crystal's relaxation moved far from the starting structure.", "Through its 6 Cl, Ag shares edges with 1 Ag and 2 Pu, and corners with 4 Ag (Ag–Cl–Ag 129°) and 2 Pu. Through its 6 Cl, Pu shares edges with 4 Ag, and corners with 4 Ag.", "The band gap is indirect, from Γ to the zone-boundary point k = (0.5, 0, 0). Both edges of the gap belong to the majority spin. The least direct gap within one spin lies at a point near k = (0.33, 0, −0.22). r²SCAN puts the filled 5f levels of plutonium too high and the empty ones too low, so the real gap may be much wider than r²SCAN's, as it was by 1.5 to 2 eV in our tests of three dioxides. Here k is in the reciprocal axes of the conventional cell."]}, "run_times": {"relaxation_and_ground_state": ["The learned potential PET-OMat, first guess at the structure, which DFT may not use (18 atoms): 9 s on 4 vCPUs (AMD EPYC).", "r²SCAN+rVV10 single point, 22 runs (spin-polarised): from 64 s (18 atoms, 60 k-points, light settings) to 9.5 min (36 atoms, 48 k-points) on 16 vCPUs (Intel Xeon), summing to 57 min.", "r²SCAN+rVV10 relaxation, 2 runs (18 atoms, spin-polarised): 2.4 min (48 k-points, 2 steps) and 18 min (36 k-points, 18 steps) on 16 vCPUs (Intel Xeon).", "r²SCAN+rVV10 single point with band energies, 4 runs (18 atoms, spin-polarised): from 78 s (36 k-points, bands at 20 k-points) to 3.5 min (96 k-points, bands at 45 k-points) on 16 vCPUs (Intel Xeon), summing to 11 min.", "r²SCAN+rVV10+SOC single point with band energies, 2 runs (18 atoms, 36 k-points): 10 min (bands at 20 k-points) and 30 min (with a search for the band edges over many further k-points) on 16 vCPUs (Intel Xeon).", "Together these used 34 vCPU-hours."]}}